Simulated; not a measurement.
{"formula": "Ba2Zr3S8", "space_group": "C2/m", "property": "relaxed structure and formation energy", "method": {"name": "r²SCAN+rVV10", "program": "dft", "known_error": "On compounds with a large volume per atom in our tests, it missed measured formation enthalpies by 0.06 eV per atom and volumes by 1.7% on average. Its competing phases and elements may have used one too. Put on one zero, their energies agreed within 0.13 meV per atom in nine of ten, but about one magnetic run in fifty ended in another state."}, "notes": ["A learned potential took the relaxation's first steps, and DFT finished it. No distortion of lower symmetry was looked for, except any that an order of spins or orbitals brings, so the crystal may be unstable against one.", "The hull is built from a list of measured and predicted phases of these elements, in the same method. Most of those were relaxed by a learned potential and then loosely by DFT, which in a few left the potential's cell as it was.", "In our tests the cohesive energies of 22 transition metals missed by 0.4 eV per atom on average, and a compound carries its elements' errors in proportion.", "A label such as Zr1 counts that element's sites, in the structure's order.", "The formation energy is relative to bcc Ba, ω-Zr (lower in r²SCAN+rVV10 than its usual form) and orthorhombic S₈.", "Our list of phases has no other structure of this formula, so none was compared.", "The gap in r²SCAN+rVV10 is typically 20 to 30% too narrow, by our tests."], "structure": {"cell": {"a": 14.863, "b": 7.653, "c": 6.583, "beta": 108.23}, "sites": [["Ba", "4i", 0.2637, 0, 0.8281], ["Zr", "2a", 0, 0, 0], ["Zr", "4h", 0, 0.2618, 0.5], ["S", "4i", 0.0994, 0, 0.3977], ["S", "4i", 0.39, 0, 0.5337], ["S", "8j", 0.1001, 0.2308, 0.8928]], "relaxed_in": "r²SCAN+rVV10", "before_relaxation": {"source": "a calculated one from the Alexandria database", "space_group": "C2/m", "cell": {"a": 15.018, "b": 7.735, "c": 6.64, "beta": 108.28}, "sites": [["Ba", "4i", 0.2637, 0, 0.8278], ["Zr", "2a", 0, 0, 0], ["Zr", "4h", 0, 0.2617, 0.5], ["S", "4i", 0.0985, 0, 0.3974], ["S", "4i", 0.3915, 0, 0.5354], ["S", "8j", 0.1003, 0.2293, 0.8919]]}}, "values": {"formation_energy_eV_per_atom": -2.026, "energy_above_hull_meV_per_atom": 52, "cohesive_energy_eV_per_atom": 5.64, "band_gap_eV": 1.81, "gap_is_direct": false, "least_direct_gap_eV": 1.94, "density_g_per_cm3": 3.76, "volume_Å3_per_atom": 27.36, "magnetic_order": "none", "dimensions_of_bonding": 3, "is_polar": false, "nearest_neighbours_Å": {"Zr–S": 2.5, "Ba–S": 3.06}, "neighbours": {"Ba": "6 S at 3.06 to 3.14 Å [BaS₆ trigonal prism]", "Zr1": "6 S (4 at 2.55 and 2 at 2.57 Å) [ZrS₆ octahedron, angles 85 to 95°]", "Zr2": "6 S (2 at 2.50, 2 at 2.56 and 2 at 2.70 Å) [ZrS₆ octahedron, angles 82 to 100°]", "S1": "3 Zr (1 at 2.57 and 2 at 2.70 Å) and 1 Ba at 3.11 Å", "S2": "2 Zr at 2.50 Å (93° apart) and 1 Ba at 3.09 Å", "S3": "2 Zr at 2.55 and 2.56 Å (98° apart) and 2 Ba at 3.06 and 3.14 Å"}, "shortest_distances_of_other_pairs_Å": {"Zr–Zr": 3.65}, "lowest_mixture_of_other_formulas": [{"formula": "BaZrS3", "space_group": "Pnma", "share_of_atoms": 0.769, "formation_energy_eV_per_atom": -2.162, "structure_is_from": "the Materials Project"}, {"formula": "ZrS2", "space_group": "P-3m1", "share_of_atoms": 0.231, "formation_energy_eV_per_atom": -1.796, "structure_is_from": "the Materials Project"}], "energy_above_that_mixture_meV_per_atom": 52}, "notes_on_the_results": {"notes": ["Through its 6 S, Ba shares edges with 2 Ba and 3 Zr, and corners with 7 Zr. Through its 6 S, Zr1 shares edges with 2 Ba and 4 Zr, and corners with 6 Ba. Through its 6 S, Zr2 shares edges with 2 Ba and 4 Zr, and corners with 4 Ba.", "The relaxed crystal is itself among the listed phases, one from Alexandria.", "No moments survive from a start with parallel spins.", "The band gap is indirect, from the zone-boundary point k = (0.5, 0.5, −0.5) to a point near k = (0.04, 0.14, 0.48). The least direct gap lies at Γ. Here k is in the reciprocal axes of the conventional cell."]}, "run_times": {"relaxation_and_ground_state": ["The learned potential PET-MAD, first guess at the structure, which DFT may not use (13 atoms): 12 s on 4 vCPUs (Intel Xeon).", "r²SCAN+rVV10 single point (13 atoms, 30 k-points, spin-polarised): 15 s on 4 vCPUs (AMD EPYC).", "r²SCAN+rVV10 single point (13 atoms, 120 k-points): 7 s on 16 vCPUs (AMD EPYC).", "r²SCAN+rVV10 relaxation (13 atoms, 30 k-points, 5 steps): 10 s on 16 vCPUs (AMD EPYC).", "r²SCAN+rVV10 single point with band energies, 2 runs (13 atoms, 30 k-points): 9 s (bands at 42 k-points) and 10 s (bands at 62 k-points) on 16 vCPUs (AMD EPYC).", "r²SCAN+rVV10 single point with band energies (13 atoms, 30 k-points, bands at 15 k-points): 14 s on 4 vCPUs (AMD EPYC).", "Together these used 12 vCPU-minutes."]}}